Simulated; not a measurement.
{"formula": "Sc2S", "space_group": "P4/nmm", "property": "surface energy and work function", "of": {"face": "(1 0 0)", "termination": "Sc2S, with Sc2S at 1.83 Å beneath it as cut"}, "method": {"name": "r²SCAN on a slab", "program": "dft", "known_error": "In our r²SCAN tests on four faces of Fe and Ni, work functions were 0.25 to 1.0 eV too low, and Fe's mean surface energy matched measurement; other magnets' are untested."}, "notes": ["The slab was started in the crystal's magnetic order, and no other was tried at the face.", "The surface stress is rough: in our test on one face of a metal, it went from 0.8 to 1.9 N/m with the mesh and the thickness.", "The cut breaks 29.5 Sc–Sc (3.14 to 3.65 Å) and 11.8 Sc–S (2.59 Å) bonds per nm², for the two new faces together.", "The slab is bare and stoichiometric. A learned potential (PET-OMat) chose its cut and starting positions, from which r²SCAN relaxed it. A reconstruction may have been missed, and no other thickness was tried."], "caution": "The crystal's structure or ground state is in some doubt; see the notes after the results.", "values": {"surface_energy_J_per_m2": 1.24, "work_function_eV": 3.13, "tensile_surface_stress_averaged_over_directions_N_per_m": 1.3, "outer_atoms_move_out_from_slab_middle_A": {"Sc": -0.16, "S": 0.1}}, "structure": {"origin_choice": 2, "cell": {"a": 3.65, "c": 9.279}, "sites": [["Sc", "2c", 0.25, 0.25, 0.0963], ["Sc", "2c", 0.25, 0.25, 0.6456], ["S", "2c", 0.25, 0.25, 0.3696]], "relaxed_in": "r²SCAN", "starting_structure": "a calculated one from the Open Quantum Materials Database", "slab": {"atoms": 18, "thickness_A": 11.0, "surface_cell": {"a": 3.65, "b": 9.28, "gamma": 90.0}}}, "ground_state": {"method": "r²SCAN", "program": "dft", "energy_above_hull_meV_per_atom": 21, "magnetic_order": "ferromagnetic"}, "notes_on_the_results": {"notes": ["Another cut of this face gives 1.29 J/m².", "The remaining notes are on the crystal's structure and ground state.", "Learned potentials relaxed some other structures of this formula and put them higher, and DFT didn't calculate them, so one may still be lower.", "DFT often gives a metal weak moments that the real one lacks, so this one's may not be real."]}, "run_times": {"this_property": ["The learned potential PET-OMat, first guess at the structure, which DFT may not use (6 atoms): 8 s on 4 vCPUs (AMD EPYC).", "The learned potential PET-OMat, screening and relaxations of candidate slabs, 3 runs (at most 96 atoms): from 33 s (1 face) to 2.2 min (14 faces) on 16 vCPUs (AMD EPYC), summing to 3.9 min.", "r²SCAN relaxation in a fixed cell (12 atoms, 100 k-points, spin-polarised, cell with vacuum, 4 steps): 72 s on 4 vCPUs (Intel Xeon 6975P-C).", "r²SCAN relaxation in a fixed cell, 3 runs (spin-polarised, cell with vacuum, 5 steps): from 94 s (18 atoms, 40 k-points) to 6.2 min (36 atoms, 20 k-points) on 16 vCPUs (Intel Xeon), summing to 10 min.", "r²SCAN single point, 2 runs (spin-polarised): 3.5 min (6 atoms, 1,716 k-points) and 3.7 min (12 atoms, 225 k-points, cell with vacuum) on 4 vCPUs.", "r²SCAN single point, 5 runs (spin-polarised): from 20 s (6 atoms, 1,620 k-points) to 5.8 min (36 atoms, 45 k-points, cell with vacuum) on 16 vCPUs, summing to 10 min.", "r²SCAN single point (6 atoms, 1,575 k-points, spin-polarised): 25 s on 4 vCPUs (Intel Xeon 6975P-C).", "Together these used 7.0 vCPU-hours.", "These runs were for 4 cuts of its faces together."]}}